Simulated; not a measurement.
{"material": "amorphous HfAl₂O₅", "defect": "Nb in place of Hf", "method": "These results are calculated by density functional theory, in the hybrid HSE06 unless a key names another functional. The film is modelled by 6 periodic cells, with no surface, which were chosen from 8 for a low energy and a wide gap. First the learned potential PET-MAD-S 1.6 quenched them from the melt at about 70 K/ps, with springs to keep hot anions from pairing. r²SCAN then aged each by keeping whichever of over 100 local disturbances lowered it, and r²SCAN+rVV10 relaxed it to zero stress. Plain r²SCAN then relaxed its atoms once more. Each site is a random Hf atom of a cell. The film only relaxes about the defect, and isn't melted or annealed with it, so an impurity that was there during growth may be bonded otherwise. Our plane-wave PAW DFT code relaxed each charge at fixed volume and spin, first in r²SCAN (500 eV) from distorted starts and from the neighbouring charges' structures, and then in HSE06 (450 eV) from the best of those, at the k-point (¼, ¼, ¼), with Γ too for the band edges. Spin–orbit coupling and zero-point motion are left out. Charged cells have Kumagai and Oba's correction, and vertical levels that of Gake et al., both in our own code, with the film's dielectric constants from perturbation theory in r²SCAN, at Γ in one to three of its cells.", "known_error": "In our tests, mostly on vacancies, H and main-group guests in oxides and nitrides, a site's thermodynamic level in HSE06 moved by 0.05 eV in VASP at the same structures (root mean square), by 0.2 in a cell four times as large, and by 0.2 with 60% more starts, which moved a mean of six sites by 0.1. Most hardly moved, and a few by 1 eV or more. Those starts moved HSE06's vertical levels by 0.4 eV, and formation energies in both HSE06 and r²SCAN by 0.2, apart from two sites in Si₃N₄. Where we compared them, HSE06's gaps of such cells lay from about 1.5 eV under measured ones (SiO₂ and AlN) to about 1 over (Nb₂O₅), so whether a level near an edge is in a real film's gap isn't settled.", "check_against_measurements": "In HSE06, eleven vertical levels in amorphous oxides were 0.9 eV from measured absorption, photoemission and detrapping energies (root mean square), which misses our bar of 0.6, though an absorption also has the attraction that these leave out. The error in a change was 1.2 eV, against 2.1 for predicting none. HSE06's thermodynamic levels in two silicate glasses failed against redox potentials in melts: under 80% of pairs were in order, and changes were worse than predicting none. A melt compensates each charge and these cells don't, and the errors follow the defect's charge, by about 1 eV for each unit.", "definitions": "A level is the Fermi level at which two relaxed charges are equal in energy, whatever barrier lies between them. A vertical level keeps the atoms of its first charge, and has no attraction between electron and hole. Each method's edges are its own highest filled and lowest empty levels of the same cell with nothing added. They can be tail states, and they and the film's own traps can lie on the miscoordinated atoms that a fast quench leaves. U is the level at which a charge gains an electron less that at which it loses one. It is given only at sites where every carrier is on or beside the defect, and the spin on the Nb changes in both steps with no bond between anions made or broken, so its mean needn't be the difference of the mean levels. A carrier counts as spread if under about half of it lies in a sphere of 15 atoms' volume. So small a cell can't hold a shallow, hydrogen-like state. A state with no unpaired electron is spin-restricted. Each method has its own state of each charge, which is the lowest that it found, except that one with a spread carrier has to be 0.7 eV lower to count, and one with a carrier trapped elsewhere 0.5 eV. Charges that weren't tried can be lower, as the film itself can trap further carriers. A bond is any contact within 0.45 Å of the covalent radii's sum that no third atom bridges at over 80°. Formation energies have the Fermi level at the method's own valence edge, and exchange atoms with bcc Nb and hcp Hf. They leave out what the glass itself gained, where undoing the defect shows a gain. If the Nb held all the change, its formal valence would be the charge plus 4. An atom's spin or share is that in its Voronoi cell.", "charges_tried": ["+1", "0", "−1"], "site": "5 of 6", "place_angstrom": [5.57, 2.73, 7.17], "bonds_of_the_Hf_that_was_there_in_r2scan": "O at 1.95, O at 2.04, O at 2.13, O at 2.15, O at 2.16, O at 2.16 Å", "the_host_cells_atoms_by_number_of_bonds_in_r2scan": {"Al": {"4": 15, "5": 12, "6": 1}, "Hf": {"5": 1, "6": 10, "7": 3}, "O": {"2": 6, "3": 56, "4": 8}}, "structure_before_relaxing_made_from_the_r2scan_host": {"lattice_angstrom": [[10.618, 0.159, -0.004], [0.159, 11.308, 0.23], [-0.005, 0.229, 10.898]], "positions_angstrom": {"Al1": [0.99, 9.96, 5.15], "Al2": [2.52, 11.26, 3.13], "Al3": [4.6, 9.72, 4.42], "Al4": [9.24, 10.96, 9.61], "Al5": [4.25, 2.27, 3.97], "Al6": [3.45, 5.4, 7.94], "Al7": [0.37, 10.29, 1.71], "Al8": [7.95, 9.86, 1.03], "Al9": [1.33, 5.86, 6.26], "Al10": [2.02, 4.98, 10.68], "Al11": [8.77, 0.58, 6.3], "Al12": [4.76, 6.37, 10.6], "Al13": [8.96, 1.45, 0.62], "Al14": [5.3, 5.09, 2.77], "Al15": [1.32, 0.73, 10.4], "Al16": [6.18, 1.04, 2.01], "Al17": [0.28, 8.64, 10.12], "Al18": [4.34, 3.21, 1.13], "Al19": [1.11, 1.17, 5.49], "Al20": [1.08, 3.37, 8.15], "Al21": [9.32, 8.65, 3.55], "Al22": [3.36, 9.65, 9.55], "Al23": [10.14, 5.83, 8.77], "Al24": [3.46, 7.29, 4.1], "Al25": [6.49, 0.38, 4.96], "Al26": [2.28, 7.64, 0.85], "Al27": [2.99, 8.5, 6.92], "Al28": [2.62, 1.19, 8.22], "Hf29": [7.99, 7.47, 10.2], "Hf30": [9.93, 8.75, 7.07], "Hf31": [6.82, 5.94, 7.63], "Hf32": [9.13, 1.92, 3.62], "Hf33": [6.51, 9.34, 7.4], "Hf34": [1.32, 2.82, 2.35], "Hf35": [6.52, 7.05, 4.59], "Hf36": [5.72, 0.67, 9.84], "Hf37": [8.48, 2.88, 8.6], "Hf38": [5.12, 9.12, 1.51], "Hf39": [1.18, 5.87, 3.1], "Hf40": [9.1, 4.32, 5.71], "Hf41": [8.8, 5.41, 2.33], "O42": [9.84, 7.03, 2.91], "O43": [-0.4, 8.75, 5.03], "O44": [10.76, 5.18, 5.09], "O45": [4.16, 9.29, 8.01], "O46": [4.97, 4.94, 0.99], "O47": [6.89, 5.74, 3.03], "O48": [3.45, 5.52, 9.72], "O49": [10.42, 11.64, 10.9], "O50": [6.49, 10.65, 1.79], "O51": [8.18, 5.79, 0.59], "O52": [8.33, 10.14, 6.82], "O53": [2.52, 7.51, 2.63], "O54": [5.89, 7.5, 6.52], "O55": [1.64, 2.17, 9.41], "O56": [6.76, 1.24, 6.45], "O57": [10.59, 6.75, 7.27], "O58": [5.05, 4.78, 7.62], "O59": [10.23, 1.65, 1.87], "O60": [4.64, 5.96, 4.13], "O61": [2.31, 4.28, 3.22], "O62": [3.49, 8.68, 5.24], "O63": [6.07, 6.77, 9.51], "O64": [2.81, 6.82, 7.22], "O65": [4.97, 3.37, 2.82], "O66": [10.62, 11.42, 5.97], "O67": [7.7, 8.43, 4.06], "O68": [5.77, 10.23, 5.6], "O69": [8.99, 0.97, 8.14], "O70": [7.84, 5.96, 5.76], "O71": [7.95, 7.96, 8.06], "O72": [8.13, 0.37, 4.42], "O73": [9.1, 2.97, 10.39], "O74": [4.14, 7.57, 0.55], "O75": [10.39, 9.83, 8.73], "O76": [0.83, 8.78, 0.91], "O77": [2.26, -0.05, 4.84], "O78": [2.14, 8.4, 9.92], "O79": [8.38, 5.52, 8.87], "O80": [8.55, 3.84, 3.77], "O81": [9.14, 2.3, 5.74], "O82": [1.06, 10.2, 3.36], "O83": [5.16, 8.28, 3.45], "O84": [6.88, 8.38, 0.8], "O85": [0.81, 4.68, 9.48], "O86": [9.29, 9.92, 2.24], "O87": [1.63, 1.9, 6.98], "O88": [1.64, 6.0, 0.91], "O89": [4.33, 1.43, 8.38], "O90": [7.76, 1.75, 1.97], "O91": [5.18, 1.71, 0.68], "O92": [10.57, 4.48, 2.12], "O93": [4.48, 10.43, 10.74], "O94": [1.75, 0.12, 1.15], "O95": [4.0, 10.35, 2.89], "O96": [7.82, 0.41, 10.65], "O97": [10.08, 7.26, 9.83], "O98": [0.55, 2.11, 4.11], "O99": [2.31, 11.07, 9.36], "O100": [10.04, 3.94, 7.63], "O101": [2.12, 4.47, 7.22], "O102": [8.93, 9.39, 10.57], "O103": [7.35, 3.9, 7.08], "O104": [2.63, 3.32, 0.68], "O105": [5.53, 1.03, 3.66], "O106": [4.38, 2.61, 5.63], "O107": [2.01, 6.57, 4.81], "O108": [2.95, 1.66, 2.95], "O109": [6.58, 10.49, 9.0], "O110": [6.56, 2.34, 9.05], "O111": [1.36, 9.09, 6.71], "Nb112": [5.57, 2.73, 7.17]}}, "gap_in_hse06_ev": 5.74, "gap_in_r2scan_ev": 4.64, "levels": [{"charges": "+1/0", "above_valence_edge_in_hse06_ev": 3.74, "below_conduction_edge_in_hse06_ev": 2.0, "above_valence_edge_in_r2scan_ev": 3.05}, {"charges": "0/−1", "above_valence_edge_in_hse06_ev": 4.72, "below_conduction_edge_in_hse06_ev": 1.02, "above_valence_edge_in_r2scan_ev": 3.94}], "vertical_levels": [{"from_charge": "+1", "to_charge": "0", "above_valence_edge_in_hse06_ev": 5.12, "below_conduction_edge_in_hse06_ev": 0.62}, {"from_charge": "0", "to_charge": "+1", "above_valence_edge_in_hse06_ev": 2.38, "below_conduction_edge_in_hse06_ev": 3.36}, {"from_charge": "0", "to_charge": "−1", "above_valence_edge_in_hse06_ev": 6.03, "below_conduction_edge_in_hse06_ev": -0.29, "notes_on_hse06": ["Here it lies within the conduction band."]}, {"from_charge": "−1", "to_charge": "0", "above_valence_edge_in_hse06_ev": 3.17, "below_conduction_edge_in_hse06_ev": 2.57}], "u_by_charge_in_hse06_ev": {"0": 0.98}, "states_in_hse06": [{"charge": "+1", "unpaired_electrons": 0, "lowest_of_the_charges_tried_at_fermi_levels": "below 3.74 eV", "formation_energy_in_r2scan_ev": 0.31, "correction_included_in_hse06_ev": 0.04, "bonds_of_the_added_Nb": "O at 1.87, O at 1.88, O at 2.01, O at 2.08, O at 2.08, O at 2.10 Å", "unpaired_electrons_tried_in_either_method": [0], "starts": {"HSE06": 1, "r²SCAN": 6}, "largest_force_ev_per_angstrom": 0.041, "relaxed_positions_of_atoms_that_moved_over_0.15_angstrom": {"O56": [6.57, 1.32, 6.44]}}, {"charge": "0", "unpaired_electrons": 1, "carriers": "on or beside the defect", "lowest_of_the_charges_tried_at_fermi_levels": "above 3.74 eV and below 4.72 eV", "formation_energy_in_r2scan_ev": 3.36, "bonds_of_the_added_Nb": "O at 1.87, O at 2.05, O at 2.08, O at 2.09, O at 2.17, O at 2.24 Å", "atoms_with_most_spin": [{"atom": "Nb112", "spin": 0.79}], "unpaired_electrons_tried_in_either_method": [1], "starts": {"HSE06": 1, "r²SCAN": 9}, "largest_force_ev_per_angstrom": 0.008, "relaxed_positions_of_atoms_that_moved_over_0.15_angstrom": {"O106": [4.51, 2.67, 5.63]}}, {"charge": "−1", "unpaired_electrons": 2, "carriers": "on or beside the defect", "lowest_of_the_charges_tried_at_fermi_levels": "above 4.72 eV", "formation_energy_in_r2scan_ev": 7.3, "correction_included_in_hse06_ev": 0.21, "bonds_of_the_added_Nb": "O at 2.07, O at 2.09, O at 2.12, O at 2.16, O at 2.17, O at 2.29 Å", "atoms_with_most_spin": [{"atom": "Nb112", "spin": 1.51}], "unpaired_electrons_tried_in_either_method": [0, 2], "starts": {"HSE06": 1, "r²SCAN": 10}, "largest_force_ev_per_angstrom": 0.039, "relaxed_positions_of_atoms_that_moved_over_0.15_angstrom": {"Al11": [8.6, 0.58, 6.3], "Al25": [6.13, 0.75, 5.17], "O56": [6.8, 1.07, 6.77], "O58": [5.07, 4.91, 7.51], "O66": [10.47, 11.48, 5.8], "O68": [5.67, 10.39, 5.65], "O72": [7.82, 0.61, 4.52], "O89": [4.35, 1.28, 8.4], "O103": [7.4, 4.01, 7.17], "O105": [5.42, 0.9, 3.51], "O106": [4.81, 2.14, 5.54], "Nb112": [5.65, 2.82, 7.32]}}]}